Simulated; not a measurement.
{"formula": "Y2In", "space_group": "P-62m", "property": "electric field gradients and quadrupole couplings", "method": {"name": "r²SCAN", "program": "dft", "known_error": "In our tests on 74 crystals, none a known magnet or with a U, 83 quadrupole couplings lay typically 10% from the measured ones, but small ones can be far off, and in four salts with nearly degenerate d orbitals Fe's Mössbauer splittings were mostly 1.6 to 3 times too large."}, "notes": ["The gradients are for atoms at rest. Vzz is the tensor's principal value of largest size. A coupling is the size of eQVzz/h, for the isotope's tabulated quadrupole moment Q (Stone, IAEA, INDC(NDS)-0833, 2021). A site's number counts its element's sites in the structure's order.", "Spin–orbit coupling is left out, which can move the gradients at and beside In. In our tests it moved some heavy elements' by next to nothing, and Bi's in Bi₂Se₃ by over half.", "The gradients are those of the magnetic state, whose order, uneven filling of the orbitals or slight distortion can give a site a gradient or an asymmetry that the structure's symmetry forbids. Where it makes a site's atoms differ, the largest is given. An NQR line leaves out the hyperfine field of that order, which would split it.", "The remaining notes are on the crystal's structure and ground state.", "r²SCAN can give a metal moments that are too large, or that the real one lacks, and can choose the wrong order."], "caution": "Some of these results are doubtful; see the notes after them.", "structure": {"cell": {"a": 8.639, "c": 4.121}, "sites": [["Y", "3f", 0.3972, 0, 0], ["Y", "3g", 0.7335, 0, 0.5], ["In", "1a", 0, 0, 0], ["In", "2d", "1/3", "2/3", 0.5]], "relaxed_in": "r²SCAN", "starting_structure": "a calculated one from the Alexandria database"}, "values": {"sites": {"Y1": {"Vzz_1e21_V_per_m2": -2.54, "asymmetry": 0.67}, "Y2": {"Vzz_1e21_V_per_m2": -2.38, "asymmetry": 0.29}, "In1": {"Vzz_1e21_V_per_m2": 4.21, "asymmetry": 0.0, "Vzz_axis": "along c", "isotope": "115In", "quadrupole_coupling_size_MHz": 78.6, "highest_NQR_line_MHz": 13.1}, "In2": {"Vzz_1e21_V_per_m2": 16.7, "asymmetry": 0.0, "Vzz_axis": "along c", "isotope": "115In", "quadrupole_coupling_size_MHz": 312, "highest_NQR_line_MHz": 51.9}}}, "ground_state": {"method": "r²SCAN", "program": "dft", "energy_above_hull_meV_per_atom": 11, "magnetic_order": "ferromagnetic"}, "notes_on_the_results": {"notes": ["At In1, a coarser mesh of k-points changes the gradient by 10%.", "By Löwdin's projections, In1's p orbital along the axis of Vzz holds 0.86 electrons, and the two across it 1.00 each on average; In2's p orbital along the axis of Vzz holds 0.76 electrons, and the two across it 1.00 each on average. These counts move charge from anions to cations, so they compare only between sites with like neighbours, and to about 0.03 electron. In our tests such counts followed large changes of a gradient, but not always those of about 10%.", "At Y1 and Y2, a coarser mesh of k-points may change the gradient by up to a quarter, or by 0.04 × 10²¹ V/m² where it is small.", "The remaining notes are on the crystal's structure and ground state.", "The crystal lies 11 meV per atom above another structure of this formula, a measured one (COD 1539401) in space group P6_3/mmc."]}, "run_times": {"this_property": ["r²SCAN single point with electric field gradients, 2 runs (9 atoms, spin-polarised): 1.7 min (1,024 k-points) and 3.0 min (2,000 k-points) on 16 vCPUs (Intel Xeon).", "r²SCAN single point (9 atoms, 432 k-points, spin-polarised): 3.4 min on 4 vCPUs (Intel Xeon).", "Together these used 88 vCPU-minutes."]}}